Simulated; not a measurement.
{"formula": "NaNiP3O9", "space_group": "R3", "property": "refractive index and optical absorption", "method": {"name": "r²SCAN+U by independent particles, moved to HSE06's gap, without excitons, local fields, phonons or spin–orbit coupling", "program": "dft", "known_error": "We have no test on magnets, and in our tests on 54 other crystals with direct gaps over 1.2 eV, it missed the refractive index measured below the gap by 3% on average."}, "notes": ["In a magnet one shift for all transitions is crude, and those within an ion's own shell, which colour many such crystals, are missing.", "The onsets share the error of HSE06's gap. In our tests on 44 magnetic insulators of 3d metals, HSE06 missed the measured gap, mostly an edge of absorption, by 0.7 eV on average, and was usually too wide.", "Coordinates of k are in the reciprocal axes of the conventional cell.", "The remaining notes are on the crystal's structure and ground state.", "In our tests on oxides of divalent Mn or Ni, the gap in r²SCAN with a U was mostly too narrow, by up to 1.8 eV.", "r²SCAN+U can choose the wrong magnetic order, or give one to a crystal that really has none."], "caution": "The crystal's structure or ground state is in some doubt; see the notes after the results.", "values": {"refractive_index_at_long_wavelengths": 1.54, "electronic_permittivity": 2.37, "refractive_index_at_589_nm": 1.55, "refractive_index_at_589_nm_by_polarisation": {"across c": 1.56, "along c": 1.53}, "birefringence_at_long_wavelengths": 0.024, "birefringence_at_589_nm": 0.025, "abbe_number": 72, "onset_of_direct_absorption_at_1_per_μm_eV": 6.25, "onset_above_band_gap_eV": 0.04, "onset_of_direct_absorption_at_10_per_μm_eV": 7.32, "direct_absorption_at_589_nm_per_μm": 0, "efficiency_of_an_ideal_solar_cell_0.5_μm_thick_by_direct_absorption_percent": 0.0}, "structure": {"cell": {"a": 9.985, "c": 6.7}, "sites": [["Na", "3a", 0, 0, 0], ["Ni", "3a", 0, 0, 0.4717], ["P", "9b", 0.1109, 0.7655, 0.3444], ["O", "9b", 0.0608, 0.7158, 0.5699], ["O", "9b", 0.0769, 0.889, 0.2825], ["O", "9b", 0.1864, 0.0636, 0.6569]], "relaxed_in": "r²SCAN+U (U = 2.4 eV on Ni)", "starting_structure": "a calculated one from the Open Quantum Materials Database"}, "ground_state": {"method": "r²SCAN+U", "program": "dft", "energy_above_hull_meV_per_atom": 20, "magnetic_order": "ferromagnetic", "kind_of_order_is_decided_in_this_method": false}, "notes_on_the_results": {"notes": ["Every transition is moved up by 1.13 eV, which makes the least direct gap 6.22 eV, as in HSE06. That is also its band gap.", "The transition across r²SCAN+U's least direct gap, at the zone-boundary point k = (0.5, 0, 0.5), is weak: its Kane energy 2|p|²/m is 0.03 eV, as a mean over polarisations (0.05 across c and 0.00 along c). No transition at that point up to 3.0 eV higher has a mean Kane energy of 1 eV.", "The polarisations' onsets lie close together: their spread, from where one reaches 1 per μm to where all do, is 0.01 eV.", "Up to 13 eV, the mean ε₂, smoothed by 0.1 eV, has peaks of 0.59 at 7.6 eV and 2.5 at 12.6 eV.", "The remaining notes are on the crystal's structure and ground state.", "The crystal lies 20 meV per atom above another structure of this formula, one from the Materials Project in space group Pcca.", "The magnetic order is undecided, since the lowest states are too close to rank with confidence."]}, "run_times": {"this_property": ["HSE06 single point with band energies (14 atoms, 3×3×3 k-mesh, bands at 5 k-points, spin-polarised): 34 s on 16 vCPUs (Intel Xeon).", "r²SCAN+U single point with independent-particle optics (14 atoms, 256 k-points, 96 bands, k·p interpolation between the k-points, spin-polarised): 59 s on 16 vCPUs (Intel Xeon).", "r²SCAN+U single point with independent-particle optics (14 atoms, 256 k-points, 1 k-point for the optics, 32 empty bands, spin-polarised): 31 s on 16 vCPUs (AMD EPYC).", "Together these used 33 vCPU-minutes."]}}